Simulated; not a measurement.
{"formula": "MgZr4Zn5", "space_group": "P4/mmm", "property": "optical response and colour of a metal", "method": {"name": "r²SCAN", "program": "dft", "known_error": "In our tests on 21 metals, its reflectance near 633 nm missed the measured one by 4 percentage points in the median, but by 19 to 28 in copper, TiN and AuAl₂, and in an earlier test by 38 in VN."}, "notes": ["The spectrum is that of independent particles, without local fields or spin–orbit coupling. The free electrons' damping isn't calculated, but taken as 0.1 eV. The transitions between bands are smeared by 0.1 eV, and their lifetimes, which would smooth peaks and dips, are left out.", "A reflectance is a flat surface's at normal incidence, and the colour is that of its mirror reflection in daylight. They and ε are means over polarisations. The film is free-standing and has that mean ε, and the sunlight is AM1.5G. The sphere is far smaller than the wavelength, and a value for a range is a mean over photon energy.", "The lowest plasmon is taken as the first energy at which ε₁ rises through zero with an ε₂ under 2, or under 5 if that zero is sharp. The strongest peak of energy loss can lie far higher. Over 8 eV ε₁ often grazes zero, so the plasmon can be many eV wide, and another zero could have counted. Its energy hasn't been tested against measurement."], "values": {"unscreened_plasma_energy_of_free_electrons_eV": 2.66, "least_unscreened_plasma_energy_over_polarisations_eV": 1.79, "polarisation_of_plasmon_and_onset": "across c", "lowest_plasmon_eV": 15.04, "interband_onset_eV": null, "reflectance_percent": {"450 nm": 56, "550 nm": 55, "633 nm": 56, "650 nm": 56}, "permittivity_at_633_nm": {"ε1": 1.5, "ε2": 25}, "interband_ε2": {"0.5 eV": 50, "0.75 eV": 41, "1 eV": 34, "1.25 eV": 30, "1.5 eV": 30, "2 eV": 24, "3 eV": 15, "5 eV": 7.4}, "colour_CIELAB": {"L*": 79, "a*": 1, "b*": 0, "C*": 1}, "sunlight_absorbed_by_an_opaque_piece_percent": 43, "daylight_through_a_10_nm_film_percent": 20, "width_of_hyperbolic_range_eV": 0.0, "absorption_of_a_small_sphere_in_water_um2_per_um3": {"400 to 700 nm": 14, "700 to 1350 nm": 4.3}, "mean_interband_ε2_from_800_to_2500_nm": 36}, "structure": {"cell": {"a": 3.301, "c": 16.686}, "sites": [["Mg", "1a", 0, 0, 0], ["Zr", "2g", 0, 0, 0.1964], ["Zr", "2g", 0, 0, 0.3997], ["Zn", "1d", 0.5, 0.5, 0.5], ["Zn", "2h", 0.5, 0.5, 0.098], ["Zn", "2h", 0.5, 0.5, 0.3001]], "relaxed_in": "r²SCAN", "starting_structure": "a calculated one from the Alexandria database"}, "ground_state": {"method": "r²SCAN", "program": "dft", "energy_above_hull_meV_per_atom": 47, "magnetic_order": "none"}, "notes_on_the_results": {"notes": ["The free electrons' plasma energy is 2.66 eV (3.0 across c and 1.8 along c). The plasmon is given for light polarised across c, where the crystal conducts best. That polarisation's ε₁ first rises through zero at 0.45 eV, but with an ε₂ of 44 that is too damped to count as a plasmon. The lowest zero that is sharp, or has little loss, is the plasmon at 15.04 eV.", "Up to 8 eV, the mean ε₂ of the transitions between bands has a local peak of 5.9 at 6.8 eV. For light polarised across c, the ε₂ of the transitions between bands is already over 1 at 0.3 eV, the lowest energy that is looked at, so no onset is given. A clear window, in which it stays under 1 just above the plasmon, is looked for only where the plasmon lies under 5 eV.", "The absorption of a small sphere of it in water has no strong, clear peak between 0.5 and 5 eV, but rises to 72 μm² per μm³ by 5 eV. The sphere's plasmon needs ε₁ near −3.5 and a small ε₂.", "From 2.21 eV to 2.61 eV, ε₁ is negative for one polarisation and positive for another, and that is the widest of several such stretches. But to count as hyperbolic it has to be larger in size than ε₂ in both, and no such range is 0.05 eV wide. Within that stretch it comes nearest at 2.50 eV, where ε is −2.5 + 21i across c and 2.4 + 19i along c."]}, "run_times": {"this_property": ["r²SCAN single point with independent-particle optics (10 atoms, 324 k-points, 162-point k-mesh for the optics, 135 bands, k·p interpolation between the k-points): 81 s on 4 vCPUs (AMD EPYC)."]}}